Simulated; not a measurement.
{"formula": "Cs2TlAgBr6", "space_group": "Fm-3m", "property": "relaxed structure and ground state", "method": {"name": "PBE", "program": "VASP 6.6.1", "in_general": "The crystal is relaxed with density functional theory in VASP, a plane-wave PAW code, using PBE, a GGA functional, with spin. DFT starts from a learned potential's guess (PET-MAD or PET-OMat) where that lies near the starting structure, and from the starting structure too where the guess goes far. A few collinear magnetic orders are tried wherever a moment survives, and the relaxation keeps the starting symmetry unless such an order lowers it. All this is at 0 K, for perfectly ordered crystals, without zero-point energy, spin–orbit coupling, a Hubbard U or long-range dispersion forces. VASP gives the energies, forces and stresses, and our own optimiser moves the atoms and the cell, with the stress corrected for the finite cutoff."}, "structure": {"cell": {"a": 11.3}, "sites": [["Cs", "8c", 0.25, 0.25, 0.25], ["Tl", "4a", 0, 0, 0], ["Ag", "4b", 0.5, 0.5, 0.5], ["Br", "24e", 0.2531, 0, 0]], "relaxed_in": "PBE", "starting_structure": "a calculated one from the Materials Project", "before_relaxation": {"space_group": "Fm-3m", "cell": {"a": 11.148}, "sites": [["Cs", "8c", 0.25, 0.25, 0.25], ["Tl", "4a", 0, 0, 0], ["Ag", "4b", 0.5, 0.5, 0.5], ["Br", "24e", 0.2515, 0, 0]]}}, "values": {"volume_Å3_per_atom": 36.07, "density_g_per_cm3": 4.87, "formation_energy_eV_per_atom": -1.041, "band_gap_eV": 0.0, "magnetic_order": "none"}, "notes_on_the_results": {"notes": ["Relaxed Cs₂TlAgBr₆: space group Fm-3m, 10 atoms in the primitive cell, 36.07 Å³ per atom, 4.87 g/cm³", "Neighbours: Cs has 12 Br at 4.00 Å [CsBr₁₂ cuboctahedron]. Tl has 6 Br at 2.86 Å [TlBr₆ octahedron]. Ag has 6 Br at 2.79 Å [AgBr₆ octahedron]. Br has 1 Ag at 2.79 Å, 1 Tl at 2.86 Å (Ag–Br–Tl 180°) and 4 Cs at 4.00 Å.", "Formation energy: −1.041 eV per atom, from bcc Cs (space group Im-3m), hcp Tl (space group P6_3/mmc), fcc Ag (space group Fm-3m) and solid Br₂ (space group Cmce).", "Magnetism: no moments. No lower state came from starting with parallel spins.", "Band gap (PBE): none, as the valence and conduction bands overlap, by at least 0.26 eV. The density of states at the Fermi level, averaged over about 0.1 eV, is 0.23 per eV per atom."]}, "run_times": {"this_calculation": ["VASP, PBE single point, 3 runs (10 atoms, light settings): from 23 s (16 k-points, spin-polarised) to 36 s (4×4×4 k-mesh, spin-polarised) on 16 vCPUs, summing to 93 s.", "The learned potential PET-OMat, finite-difference Hessian to precondition DFT's relaxation, 3 runs (10 atoms): 7 to 11 s each on 4 vCPUs, summing to 26 s.", "VASP, PBE relaxation, 3 runs (10 atoms): from 71 s (4×4×4 k-mesh, 3 steps) to 2.6 min (4×4×4 k-mesh, 5 steps) on 16 vCPUs (AMD EPYC), summing to 5.2 min.", "VASP, PBE single point with band energies (10 atoms, 5×5×5 k-mesh, bands at 119 k-points): 3.3 min on 16 vCPUs (AMD EPYC).", "Together these used 2.7 vCPU-hours."]}}